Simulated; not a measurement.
{"formula": "Cs2Pb2TeSe2", "space_group": "C2/m", "property": "effective masses", "method": {"name": "r²SCAN+rVV10 without spin–orbit coupling or phonons, as the bare bands' conductivity masses, averaged over each edge's carriers at 300 K", "program": "The DFT code and BoltzTraP2 26.3.1", "known_error": "Without spin–orbit coupling, masses in compounds of Tl, Pb, Bi, Po or At can be far off, and in our tests on two lead chalcogenides were about four times the measured ones or more."}, "notes": ["A carrier's mass is the harmonic mean over directions.", "The distance to the next band is the least at one k-point, among the states within 0.1 eV of the edge.", "Spin–orbit coupling on its heavy atoms can change the masses markedly.", "The remaining notes are on the crystal's structure and ground state.", "The ground state's two gaps alone don't show whether spin–orbit coupling has inverted the bands.", "Without spin–orbit coupling, the gap in r²SCAN+rVV10 of a compound of Pb, Bi or Po can be far wider than the real one, as it is in PbTe and Bi₂Te₃.", "With spin–orbit coupling a gap in r²SCAN+rVV10 is usually too narrow, unless the bands are inverted, so it needn't be nearer the real one than the gap without."], "caution": "Some of these results are doubtful; see the notes after them.", "values": {"electron_mass_mₑ": 0.44, "electron_masses_by_direction_mₑ": {"along b": 0.24, "at 5° from the normal to the bc plane": 0.44, "at 5° from c": 2.4}, "electron_density_of_states_mass_mₑ": 0.58, "effective_density_of_conduction_states_at_300_K_per_cm3": 1.1e+19, "conduction_bottom_at": "Γ", "distance_to_the_next_conduction_band_eV": 1.29, "hole_mass_mₑ": 0.8, "hole_masses_by_direction_mₑ": {"along b": 0.28, "at 18° from [101]": 6.2, "along [10−1]": 14}, "hole_density_of_states_mass_mₑ": 2.2, "effective_density_of_valence_states_at_300_K_per_cm3": 8.2e+19, "valence_top_at": "Γ", "distance_to_the_next_valence_band_eV": 0.5}, "structure": {"cell": {"a": 13.896, "b": 4.272, "c": 10.37, "beta": 118.81}, "sites": [["Cs", "4i", 0.4388, 0, 0.6593], ["Pb", "4i", 0.2416, 0, 0.128], ["Te", "2a", 0, 0, 0], ["Se", "4i", 0.1829, 0, 0.6683]], "relaxed_in": "r²SCAN+rVV10", "starting_structure": "a calculated one from the Alexandria database"}, "ground_state": {"method": "r²SCAN+rVV10", "program": "dft", "energy_above_hull_meV_per_atom": 47, "magnetic_order": "none"}, "notes_on_the_results": {"notes": ["Spin–orbit coupling may invert these bands, which would make these masses false."]}, "run_times": {"this_property": ["r²SCAN+rVV10 single point with band energies, 6 runs (7 atoms, 108 k-points): from 6 s (bands at 58 k-points) to 58 s (bands at 320 k-points) on 16 vCPUs (Intel Xeon), summing to 2.5 min.", "BoltzTraP2, band interpolation and Boltzmann transport (7 atoms, 2 bands, 606 irreducible k-points): 20 s on 4 vCPUs (AMD EPYC).", "Together these used 42 vCPU-minutes."]}}